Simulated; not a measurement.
{"formula": "FeRh6Ga5", "space_group": "Cmmm", "property": "magnetic moments under pressure", "method": {"name": "r²SCAN, from cells of slightly less and more volume with the shape and atoms relaxed, at 0 K", "program": "dft", "known_error": "In our tests of r²SCAN on three strongly magnetic metals, the net moment's fall with pressure was within 12% of the measured one in two of them, but three times too small in YFe₂, and in 29 crystals whose d ln m/d ln V was 1 or more, another meta-GGA found no magnetic order in half, and typically differed by a factor of two in the rest."}, "notes": ["The remaining notes are on the crystal's structure and ground state.", "r²SCAN can give a metal moments that are too large, or that the real one lacks, and can choose the wrong order."], "values": {"log_moment_slope_with_log_volume": 0.41, "hydrostatic_bulk_modulus_GPa": 214}, "structure": {"cell": {"a": 4.239, "b": 12.746, "c": 5.985}, "sites": [["Fe", "2a", 0, 0, 0], ["Rh", "4l", 0, 0.5, 0.2529], ["Rh", "8n", 0, 0.1679, 0.2506], ["Ga", "2d", 0, 0, 0.5], ["Ga", "4i", 0, 0.337, 0], ["Ga", "4j", 0, 0.3334, 0.5]], "relaxed_in": "r²SCAN", "starting_structure": "a calculated one from the Alexandria database"}, "ground_state": {"method": "r²SCAN", "program": "dft", "energy_above_hull_meV_per_atom": 0, "magnetic_order": "antiferromagnetic"}, "notes_on_the_results": {"notes": ["With 2% less and more volume (steps of 0.02 in ln V), and the shape and atoms relaxed, in the same magnetic order, the pressure changes by +4.49 and −4.07 GPa, which is a bulk modulus of 214 GPa. Each 1% of volume changes a by 0.33%, b by 0.34% and c by 0.33%.", "The integral of the spin density's size, which is 0.39 μB per atom, changes by −0.84% when squeezed and by +0.82% when stretched, so d ln m/d ln V is 0.41."]}, "run_times": {"this_property": ["r²SCAN relaxation in a fixed cell, 8 runs (24 atoms, 270 k-points, spin-polarised): from 30 s to 87 s (both of those: 3 steps) on 16 vCPUs, summing to 8.4 min."]}}